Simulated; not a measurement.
{"material": "A free film of polar orthorhombic (Pca2₁) ZrO2 with (111) faces, 6 layers of cations thick, at its crystal's own lattice, with 1 × (OH⁻ added on the polarisation's positive face and H⁺ added on its negative one) in the cell", "series": ["A free film of polar orthorhombic (Pca2₁) ZrO2 with (111) faces, at its crystal's own lattice, with 1 × (OH⁻ added on the polarisation's positive face and H⁺ added on its negative one) in the cell. What changes is the thickness.", "A free film of polar orthorhombic (Pca2₁) ZrO2 with (111) faces, 6 layers of cations thick, at its crystal's own lattice. What changes is what cancels the polarisation's bound charge.", "A free film of a compound in the phase polar orthorhombic (Pca2₁) with (111) faces, 6 layers of cations thick, at its crystal's own lattice, with 1 × (OH⁻ added on the polarisation's positive face and H⁺ added on its negative one) in the cell. What changes is the compound."], "method": "Plane-wave PAW DFT in VASP 6.6.1, with static nuclei and a 600 eV cutoff, on a neutral periodic film of Zr24O49H2 with 14 Å of vacuum and a dipole correction. It was cut from the crystal's r²SCAN+rVV10 structure (indexed on a cell of 5.273, 5.062 and 5.085 Å at 90.0°, 90.0° and 90.0°), with a face of 7.175 × 7.310 Å at 60.8°. Energies are on a 1×2 k-mesh that is shifted off Γ. Levels are on a 2×2 one with Γ, which can miss a band's edge, and so are HSE06's energies, as differences from r²SCAN+rVV10's. One-shot HSE06 is HSE06's energy and levels on r²SCAN+rVV10's orbitals, without self-consistency. There is no vibrational energy, substrate or electrode. The learned potential PET-MAD, with an electrostatic term of ours, relaxed 792 arrangements of a face on 1 cut of the crystal, with the inside held, and then 48 whole films. It also relaxed 1 start made from the forms that like films take at another thickness or strain, in a smaller cell or in a like compound. With steps from PET-MAD, r²SCAN+rVV10 relaxed 3 structures, and this is the lowest that keeps the phase. The others ended +0.04 and +0.16 eV from it. No larger cell was searched, and no other phase unless this film or a like one fell into it. Every atom was free, with no symmetry. The other functionals' values are single points on that structure and on its crystal's. By our own marks, a film keeps its phase if at most a twentieth of its middle layers' bonds break, as few are new, and as vectors they lie within 0.35 Å of the crystal's on average. A bond that moves by over 1.2 Å counts as broken.", "known_errors": ["We have no measured energy for this sort of ending.", "The crystals' ionisation energies in HSE06, one-shot or self-consistent, against 9 from photoemission on oxides and GaN: 7% off on average (our mark is 10%), and 3 are too large in size; the changes between them are 71% off (mark 50%), and 24 of 27 go the right way. This missed our marks.", "A search with twice the effort, from another seed, found a lower form, by over 0.02 J/m², in 3 of 34 films with an ending or moved ions that keep their phase. The largest gain was 0.09 J/m², or 8% of their mean surface energy.", "The records give the forms so found, but a film with no such start may have missed as much.", "With hydrogen on the faces, the levels depend on which of several nearly tied arrangements is lowest. In 33 of our first 94 watered films with several forms, those within 0.1 eV of each other differed by over 0.5 eV in the vacuum's step, and by up to 1.9 eV, or 30% of an ionisation energy.", "In PBEsol, Quantum ESPRESSO's energies for each area differ from VASP's by 1.1% on average, in 82 of our bare films.", "On average over the 319 of our bare ZrO2 films that had both, one-shot HSE06 differs from self-consistent HSE06 by 0.2% in the energy for each area, +0.05 eV (+0.6%) in the ionisation energy and +0.12 eV (+2.4%) in the gap."], "thickness_at_the_crystal's_density_nm": 1.78, "r²SCAN+rVV10_phase": "Of the 81 bonds that its middle has as cut, it has broken 0, and it has made 0 new. As vectors they lie 0.03 Å from the crystal's. The coordination there is 6.8. So it keeps its phase.", "energies": {"about": "The film's energy over that of its crystal and the gases, for the area of its two faces, so it's their mean. The cell takes up 1 H2O, as free molecules at 0 K.", "surface_energy_J_per_m2": {"r²SCAN+rVV10": 1.167, "r²SCAN": 0.964, "PBEsol": 0.931, "LDA": 1.097, "one-shot HSE06": 0.916, "spread_as_percent_of_the_main_value": 22}, "the_compound's_usual_phase": "monoclinic (P2₁/c)", "the_film's_energy_over_that_phase's_crystal_and_the_gases_meV_per_cation": {"r²SCAN+rVV10": 312.6, "r²SCAN": 279.4, "PBEsol": 273.9, "LDA": 301.1, "one-shot HSE06": 280.3}, "its_own_crystal's_part_of_that_meV_per_cation": {"r²SCAN+rVV10": 34.8, "r²SCAN": 50.0, "PBEsol": 52.3, "LDA": 40.1, "one-shot HSE06": 62.4}, "energy_of_the_change_from_the_bare_film_eV": {"for": "each pair of charges", "r²SCAN+rVV10": -2.581, "r²SCAN": -2.35, "PBEsol": -2.216, "LDA": -2.674, "one-shot HSE06": -2.027, "methods_agree_on_the_sign": "yes"}}, "r²SCAN+rVV10_stress": {"about": "The film's stress beyond its crystal's, as the mean of its two faces. It's positive where a face would shrink, and x is along the cell's first axis.", "surface_stress_N_per_m": {"xx": 5.06, "yy": 2.75, "xy": 0.12}}, "r²SCAN+rVV10_polarisation": {"the_crystal's_bound_charge_by_formal_charges": "0.91 e on each face of the cell (32 μC/cm²), positive on the bottom", "opposite_charge_of_the_moved_ions_e": 1, "cations'_mean_shift_against_the_anions_along_x_y_and_the_normal_A": {"in_the_crystal": [0.205, -0.115, -0.169], "in_the_film's_middle": [0.207, -0.12, -0.182]}, "about_that_shift": "The film's is the crystal's, plus the mean change in each middle cation's offset from the centre of the 8 anions that are its nearest in the unstrained crystal.", "that_shift_in_the_middle_along_the_crystal's_as_percent_of_it": 104}, "levels_eV": {"the_top's_vacuum_over_the_bottom's": {"r²SCAN+rVV10": -0.44, "r²SCAN": -0.45, "PBEsol": -0.41, "LDA": -0.41}, "about_the_edges": "Against the vacuum beside each face. The film's own edges are its last filled and first empty levels, wherever in the film they lie. The crystal's edges are those of the bulk, placed by the mean potential at the middle layers' cations, so they leave out surface states and confinement.", "the_film's_own_edges": {"r²SCAN+rVV10": {"top": {"ionisation_energy": 6.09, "electron_affinity": 2.02}, "bottom": {"ionisation_energy": 6.54, "electron_affinity": 2.46}, "gap": 4.08}, "one-shot HSE06": {"top": {"ionisation_energy": 6.86, "electron_affinity": 1.55}, "bottom": {"ionisation_energy": 7.3, "electron_affinity": 1.99}, "gap": 5.31}}, "the_crystal's_edges": {"r²SCAN+rVV10": {"top": {"ionisation_energy": 6.44, "electron_affinity": 2.05}, "bottom": {"ionisation_energy": 6.88, "electron_affinity": 2.49}, "gap": 4.39}, "one-shot HSE06": {"top": {"ionisation_energy": 7.18, "electron_affinity": 1.58}, "bottom": {"ionisation_energy": 7.62, "electron_affinity": 2.02}, "gap": 5.6}}, "change_in_the_crystal's_ionisation_energy_from_the_bare_film_as_the_faces'_mean": {"r²SCAN+rVV10": -0.78, "one-shot HSE06": -0.78, "methods_agree_on_the_sign": "yes"}}, "r²SCAN+rVV10_structure": {"about": "Coordinations are Hoppe's effective ones, with their weighted bond lengths. An anion's charge is Bader's, with its hydrogens'. A face's anions are those down to 1.2 Å under its outer layer of cations.", "space_group_within_0.05_A": "P1", "its_cut_leaves_two_like_faces": false, "the_crystal": {"coordination": 6.8, "bond_A": 2.148, "bader_charge_e": 2.68, "anions": ["4 O on 3 cations at 2.12 Å, -1.33 e", "4 O on 4 cations at 2.19 Å, -1.35 e"]}, "layers_of_cations_from_the_top": {"coordination": [5.8, 6.7, 6.8, 6.8, 6.7, 6.0], "bond_A": [2.124, 2.147, 2.147, 2.149, 2.148, 2.149], "bader_charge_e": [2.65, 2.68, 2.68, 2.68, 2.68, 2.65]}, "spacings_between_them_A": [2.954, 2.969, 2.964, 2.958, 2.975], "their_changes_from_the_crystal's_percent": [-0.4, 0.1, -0.1, -0.3, 0.3], "each_face's_anions_and_any_foreign_ones_inside": {"top": ["1 O on 2 cations at 2.01 Å, -1.28 e", "4 O on 3 cations at 2.16 Å, -1.34 e", "2 O on 4 cations at 2.19 Å, -1.34 e", "1 OH on 2 cations at 2.22 Å, -0.72 e"], "bottom": ["1 O on 2 cations at 2.03 Å, -1.28 e", "4 O on 3 cations at 2.19 Å, -1.33 e", "2 O on 4 cations at 2.20 Å, -1.35 e", "1 OH on 2 cations at 2.27 Å, -0.70 e"]}, "cell_A": [[7.175, 0.0, 0.0], [3.572, 6.378, 0.0], [0.0, 0.0, 32.9]], "fractional_positions": {"H": "0.6355 0.6172 0.7868; 0.3760 0.8381 0.2132", "O": "0.5886 0.5711 0.7636; 0.0791 0.2751 0.7517; 0.6486 0.1740 0.7446; 0.1330 0.6486 0.7442; 0.4852 0.9492 0.7309; 0.0098 0.9970 0.7064; 0.4723 0.4992 0.6964; 0.8515 0.5815 0.6952; 0.2740 0.2643 0.6712; 0.7401 0.9591 0.6614; 0.3273 0.8582 0.6580; 0.8143 0.3056 0.6548; 0.1435 0.6502 0.6386; 0.6702 0.6739 0.6165; 0.1348 0.1769 0.6069; 0.5188 0.2632 0.6046; 0.9262 0.9485 0.5804; 0.3926 0.6528 0.5723; 0.9881 0.5410 0.5683; 0.4746 0.9910 0.5643; 0.8027 0.3341 0.5486; 0.3312 0.3574 0.5264; 0.7933 0.8569 0.5162; 0.1731 0.9515 0.5145; 0.5837 0.6307 0.4906; 0.0503 0.3400 0.4822; 0.6494 0.2232 0.4782; 0.1347 0.6747 0.4743; 0.4609 0.0193 0.4593; 0.9905 0.0422 0.4364; 0.4537 0.5387 0.4264; 0.8270 0.6374 0.4239; 0.2427 0.3138 0.4002; 0.7060 0.0270 0.3927; 0.3136 0.9064 0.3889; 0.7946 0.3588 0.3837; 0.1166 0.7037 0.3724; 0.6509 0.7255 0.3442; 0.1102 0.2238 0.3358; 0.4873 0.3223 0.3329; 0.8860 0.0013 0.3126; 0.3359 0.7354 0.3079; 0.9800 0.5875 0.2977; 0.4458 0.0464 0.2938; 0.7599 0.4073 0.2745; 0.3129 0.3962 0.2513; 0.7725 0.8978 0.2461; 0.0751 0.0533 0.2460; 0.4348 0.7196 0.2314", "Zr": "0.3195 0.3127 0.7292; 0.3258 0.7860 0.7223; 0.8141 0.3281 0.7219; 0.8130 0.8581 0.7205; 0.0044 0.9897 0.6373; 0.9888 0.4796 0.6361; 0.4849 0.5260 0.6325; 0.4713 0.0180 0.6287; 0.6645 0.6692 0.5478; 0.6530 0.1589 0.5444; 0.1420 0.2139 0.5422; 0.1321 0.7009 0.5392; 0.3241 0.3531 0.4577; 0.3126 0.8429 0.4548; 0.8032 0.8957 0.4522; 0.7912 0.3848 0.4488; 0.9854 0.0340 0.3678; 0.9707 0.5297 0.3642; 0.4600 0.5797 0.3625; 0.4518 0.0695 0.3592; 0.6420 0.7299 0.2775; 0.1219 0.2702 0.2745; 0.6333 0.2016 0.2739; 0.1228 0.7679 0.2663"}}, "run_times": ["a crystal's r²SCAN+rVV10 relaxation in VASP, with steps from PET-MAD, 2 runs (12 atoms): 274 to 1,361 s each on 16 vCPUs (AMD EPYC).", "a search of the faces with the learned potential PET-MAD, 5 runs (72 to 75 atoms): 209 to 615 s each on 16 vCPUs (AMD EPYC, Intel Xeon).", "a film's r²SCAN+rVV10 relaxation in VASP, with steps from PET-MAD, 6 runs (72 to 75 atoms): 1,015 to 1,912 s each on 16 vCPUs (AMD EPYC, Intel Xeon).", "relaxations with the learned potential PET-MAD, 3 runs (72 to 75 atoms): 48 to 66 s each on 8 vCPUs (AMD EPYC, Intel Xeon).", "a film's single points in VASP, in r²SCAN+rVV10, r²SCAN, PBEsol and the LDA, with Bader's charges by critic2, 2 runs (72 to 75 atoms): 1,918 to 2,726 s each on 16 vCPUs (Intel Xeon).", "a film's one-shot HSE06 single point in VASP, after one in r²SCAN+rVV10, 2 runs (72 to 75 atoms): 1,458 to 1,646 s each on 32 vCPUs (AMD EPYC).", "a crystal's single points in VASP, in r²SCAN+rVV10, r²SCAN, PBEsol and the LDA, with Bader's charges by critic2 (12 atoms): 209 s on 8 vCPUs (Intel Xeon).", "a crystal's one-shot HSE06 single point in VASP, after one in r²SCAN+rVV10, 3 runs (12 atoms): 171 to 297 s each on 8 vCPUs (AMD EPYC).", "a crystal's single points in VASP, in r²SCAN+rVV10, r²SCAN, PBEsol and the LDA, with Bader's charges by critic2, 2 runs (12 atoms): 179 to 240 s each on 16 vCPUs (AMD EPYC).", "a molecule's r²SCAN+rVV10 relaxation in VASP, and its single points in the other functionals (3 atoms): 457 s on 16 vCPUs (AMD EPYC)."]}